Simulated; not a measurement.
{"formula": "Ba2MgAg6Al", "space_group": "R-3m", "property": "plasma frequency and Fermi velocity", "method": {"name": "r²SCAN", "program": "The DFT code and BoltzTraP2 26.3.1", "known_error": "In our tests on 28 metals, its plasma frequencies missed the measured ones by 13% in the median and were mostly too high, most of all in the magnets Fe and FeSn, at 1.7 and 2.6 times the measured."}, "notes": ["BoltzTraP2 interpolated the bands from 670 irreducible k-points. The sums over the Fermi surface are at 300 K, without spin–orbit coupling. The plasma frequency is Drude's, unscreened. All electrons are taken to have one mean free path λ, which isn't calculated. Correlations that make electrons heavier are left out."], "values": {"plasma_frequency_eV": 3.55, "rms_fermi_velocity_1e5_m_per_s": 5.06, "resistivity_times_mean_free_path_1e-16_ohm_m2": 21.2, "lowest_plasma_frequency_eV": 2.84, "highest_plasma_frequency_eV": 3.85, "resistivity_times_mean_free_path_along_best_axis_1e-16_ohm_m2": 18.4, "resistivity_times_mean_free_path_along_worst_axis_1e-16_ohm_m2": 30.5}, "structure": {"cell": {"a": 6.977, "c": 18.504}, "sites": [["Ba", "6c", 0, 0, 0.2871], ["Mg", "3a", 0, 0, 0], ["Ag", "18h", 0.1347, 0.8653, 0.1197], ["Al", "3b", 0, 0, 0.5]], "relaxed_in": "r²SCAN", "starting_structure": "a calculated one from the Alexandria database"}, "ground_state": {"method": "r²SCAN", "program": "dft", "energy_above_hull_meV_per_atom": 89, "magnetic_order": "none"}, "notes_on_the_results": {"notes": ["The plasma frequency is 3.85 eV in the ab plane and 2.84 along c, with a root mean square of 3.55. On their own k-mesh, these sums have 0.49 states per eV and atom at the Fermi level.", "The resistivity times λ is 18.4 × 10⁻¹⁶ Ω m² in the ab plane and 30.5 along c, with a harmonic mean of 21.2."]}, "run_times": {"this_property": ["r²SCAN single point with band energies (10 atoms, 6×6×6 k-mesh, bands at 44 k-points): 25 s on 4 vCPUs (Intel Xeon).", "r²SCAN single point with band energies, 6 runs (10 atoms, 6×6×6 k-mesh): from 18 s (bands at 320 k-points) to 45 s (bands at 670 k-points) on 16 vCPUs (Intel Xeon), summing to 2.7 min.", "BoltzTraP2, band interpolation and Boltzmann transport, 4 runs (10 atoms, 5 bands): from 3 s (44 irreducible k-points) to 5 s (670 irreducible k-points) on 4 vCPUs (AMD EPYC), summing to 15 s.", "Together these used 46 vCPU-minutes."]}}